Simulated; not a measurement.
{"formula": "Re2OCl8", "space_group": "C2/m", "property": "magnetic ground state among collinear orders", "method": {"name": "r²SCAN+rVV10", "program": "dft", "known_error": "On insulators without a U in our tests, it told rightly whether a magnet has a net moment or is an antiferromagnet in 124 of 135, missed measured ordered moments by 0.4 μB on average, and gave an order to 9 of 22 that really have none. Its competing phases and elements may have used any of our builds. Put on one zero, their energies agreed within 0.13 meV per atom in nine of ten, but about one magnetic run in fifty ended in another state."}, "notes": ["The moments are spins alone, and a site's is that within a sphere whose radius is about 0.4 of its atom's shortest bond. That holds only a third to three quarters of a 4d or 5d ion's spin.", "A label such as Cl2 counts that element's sites, in the structure's order.", "The values with spin–orbit coupling rest on a further run, with no atom moved and the spins started along c. All the others leave it out.", "Without a U, the gap in r²SCAN+rVV10 of a compound with moments on an open d shell can be several times too narrow.", "The magnetic orders were compared without spin–orbit coupling, which is strong on Re, and can change which is lowest."], "caution": "Some of these results are doubtful; see the notes after them.", "values": {"magnetic_order": "antiferromagnetic", "kind_of_order_is_decided_in_this_method": true, "net_moment_μB_per_formula_unit": 0.0, "site_moments_μB": {"Re": [0.7, -0.7], "O": [0.13, -0.13], "Cl2": [0.12, -0.12], "Cl3": [0.13, -0.13]}, "with_spin_orbit": {"sizes_of_spin_moments_μB": {"Re": 0.67}}, "without_it_on_the_same_k_points": {"sizes_of_spin_moments_μB": {"Re": 0.7}}, "list_of_orders": [{"order": "the ground state's order (spins opposed in none of the Re–Re pairs at 3.63 Å, none at 3.74 Å and all at 6.02 Å)", "energy_meV_per_magnetic_atom": -8.5}, {"order": "spins opposed in none of the Re–Re pairs at 3.63 Å, none at 3.74 Å and half at 6.02 Å", "energy_meV_per_magnetic_atom": -6.0}, {"order": "spins opposed in none of the Re–Re pairs at 3.63 Å, all at 3.74 Å and half at 6.02 Å", "energy_meV_per_magnetic_atom": -3.5}, {"order": "spins opposed in none of the Re–Re pairs at 3.63 Å, all at 3.74 Å and none at 6.02 Å", "energy_meV_per_magnetic_atom": -2.3}, {"order": "parallel spins", "energy_meV_per_magnetic_atom": 0}, {"order": "spins opposed in all of the Re–Re pairs at 3.63 Å, none at 3.74 Å and none at 6.02 Å", "energy_meV_per_magnetic_atom": 144}]}, "structure": {"cell": {"a": 10.763, "b": 7.924, "c": 6.523, "beta": 97.02}, "sites": [["Re", "4i", 0.08, 0, 0.2617], ["O", "2a", 0, 0, 0], ["Cl", "4i", 0.1348, 0, 0.6324], ["Cl", "4i", 0.2803, 0, 0.2017], ["Cl", "8j", 0.0785, 0.2892, 0.2783]], "relaxed_in": "r²SCAN+rVV10", "starting_structure": "a calculated one from the Alexandria database"}, "ground_state": {"method": "r²SCAN+rVV10", "program": "dft", "energy_above_hull_meV_per_atom": 25}, "notes_on_the_results": {"notes": ["By their coarse meshes of k-points, the list's energies can be several meV off.", "Spins are parallel out to 3.73 Å, and opposed in all of the Re–Re pairs at 6.00 Å and in none at 6.52 Å. The spins form alternating (010) layers, 4.0 Å apart. The pairs that O bridges at over 140° are Re–O–Re at 3.63 Å (180°), all parallel.", "This is the lowest state found from 18 collinear starts. The list's distances and energies, per Re, are from rougher runs with fewer k-points, on the structure relaxed from parallel spins. With the two compared states relaxed and with the full k-points, this state lies 8.7 meV per Re below parallel spins. The list leaves out further states, from −1.4 up. In the list, the state at +144 is a metal."]}}